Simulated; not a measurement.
{"formula": "Y2HfO5", "space_group": "Cmcm", "property": "lattice thermal conductivity", "of": {"temperature_K": 300}, "method": {"name": "the phonons' Boltzmann equation with three-phonon, four-phonon and isotope scattering, and wave-like tunnelling between branches, on forces from r²SCAN", "program": "The DFT code, phono3py 4.13 and FourPhonon 1.3, with our own scripts for the force constants", "known_error": "In our test of r²SCAN near 300 K on 44 crystals that are bonded in three dimensions, it lay typically 13% above single crystals' measured values and 50% above polycrystals', and one in ten was off by a factor of 2."}, "notes": ["The crystal is taken as perfectly ordered, and any mixing of its elements on one kind of site, as in a solid solution, would usually lower the conductivity, and greatly if their masses differ widely.", "The conductivity is a mean over directions, for the perfect lattice as it is at 0 K, whether or not that survives to this temperature.", "The force constants were fitted to the forces in 86 randomly displaced supercells, with Born charges found by perturbation theory with r²SCAN.", "The strongest bonds set the cubic forces' share, which says little of a loosely held atom.", "The carriers' medians are weighted by the heat that each mode carries, and that of the free path needn't be the product of the other two. These medians follow whichever modes still carry the heat, so more scattering can raise them.", "Branches are counted from the lowest at each wavevector.", "The phonons' mesh has 550 wavevectors, and a listed mode's share of the heat is that of all its equivalent wavevectors together. The modes nearest Γ also stand for the longer waves that the mesh misses, so their shares, and those of the lowest frequencies, depend on the mesh.", "Tunnelling between branches is in the conductivity, and is left out of the shares of the heat and of the medians.", "The grains' walls are taken to scatter every phonon. The values by axis within one grain have the bulk crystal's tunnelling.", "Wavevectors q are in the reciprocal axes of the conventional cell. After ≡ comes the shortest equivalent one.", "The values leave out spin–orbit coupling.", "The remaining notes are on the crystal's structure and ground state.", "The gap in r²SCAN is typically 20 to 30% too narrow, by our tests."], "caution": "The crystal's structure or ground state is in some doubt; see the notes after the results.", "values": {"conductivity_W_per_m_K": 10, "conductivity_by_axis_W_per_m_K": {"a": 11, "b": 7.3, "c": 12}, "isotopically_pure_conductivity_W_per_m_K": 10, "conductivity_in_100_nm_grains_W_per_m_K": 6.1, "conductivity_by_axis_within_one_100_nm_grain_W_per_m_K": {"a": 7.4, "b": 4.2, "c": 6.5}, "frequency_below_which_heat_is_carried_in_100_nm_grains_cm-1": {"50%": 86, "90%": 262}, "percent_of_heat_by_the_lowest_three_branches_in_100_nm_grains": 52, "lattice_thermal_diffusivity_mm2_per_s": 4.8, "isochoric_heat_capacity_MJ_per_m3_K": 2.11, "heat_carriers": {"median_free_path_nm": 55, "median_speed_km_per_s": 3.0, "median_lifetime_ps": 16, "percent_of_heat_capacity_that_carries_half_the_heat": 1.1}, "frequency_below_which_heat_is_carried_cm-1": {"50%": 60, "90%": 201}, "percent_of_heat_by_frequency_cm-1": {"0 to 50": 39, "50 to 100": 36, "100 to 150": 9, "150 to 200": 5, "200 to 250": 4, "250 to 300": 2, "over 300": 5}, "percent_of_heat_by_branch": {"1": 27, "2": 26, "3": 16, "4": 6, "5": 5, "6": 1, "7 to 48": 19}, "modes_that_carry_the_most_heat": [{"branch": 2, "at": "q = (0, 1/5, 1/5)", "equivalent_wavevectors": 4, "frequency_cm-1": 32, "speed_km_per_s": 3.7, "lifetime_ps": 140, "percent_of_heat": 3.5}, {"branch": 2, "at": "q = (0, 0, 1/5)", "equivalent_wavevectors": 2, "frequency_cm-1": 21, "speed_km_per_s": 3.3, "lifetime_ps": 300, "percent_of_heat": 3.5}, {"branch": 2, "at": "q = (1/11, 0, 0)", "equivalent_wavevectors": 2, "frequency_cm-1": 25, "speed_km_per_s": 3.2, "lifetime_ps": 220, "percent_of_heat": 3.1}, {"branch": 1, "at": "q = (0, 1/5, 1/5)", "equivalent_wavevectors": 4, "frequency_cm-1": 23, "speed_km_per_s": 3.1, "lifetime_ps": 170, "percent_of_heat": 3.0}, {"branch": 3, "at": "q = (0, 1/5, 0)", "equivalent_wavevectors": 2, "frequency_cm-1": 40, "speed_km_per_s": 6.7, "lifetime_ps": 46, "percent_of_heat": 2.1}, {"branch": 2, "at": "q = (1/11, 1/5, 1/5)", "equivalent_wavevectors": 8, "frequency_cm-1": 38, "speed_km_per_s": 3.2, "lifetime_ps": 44, "percent_of_heat": 1.6}, {"branch": 3, "at": "q = (1/11, 1/5, 1/5)", "equivalent_wavevectors": 8, "frequency_cm-1": 67, "speed_km_per_s": 5.5, "lifetime_ps": 15, "percent_of_heat": 1.6}, {"branch": 3, "at": "q = (0, 0, 1/5)", "equivalent_wavevectors": 2, "frequency_cm-1": 41, "speed_km_per_s": 6.5, "lifetime_ps": 34, "percent_of_heat": 1.5}], "heat_capacity_weighted_anharmonic_linewidth_percent_of_frequency": 1.7, "cubic_forces_at_classical_thermal_displacements_percent_of_harmonic": 14, "four_phonon_percent_of_heat_carrying_phonons_scattering": 5, "tunnelling_percent_of_conductivity": 3}, "structure": {"cell": {"a": 4.091, "b": 11.187, "c": 10.835}, "sites": [["Y", "8f", 0, 0.1395, 0.0662], ["Hf", "4c", 0, 0.8232, 0.25], ["O", "4c", 0, 0.2654, 0.25], ["O", "8f", 0, 0.0486, 0.6191], ["O", "8f", 0, 0.2909, 0.5875]], "relaxed_in": "r²SCAN", "starting_structure": "a calculated one from the Materials Project"}, "ground_state": {"method": "r²SCAN", "program": "dft", "energy_above_hull_meV_per_atom": 50, "magnetic_order": "none"}, "notes_on_the_results": {"notes": ["The conductivity would be 6% higher without four-phonon scattering, and 1% lower in the relaxation-time approximation.", "Our own correction for the longest sound waves, which phono3py's mesh samples poorly, gives 12% of the conductivity.", "Tunnelling isn't calculated again for the mean values without four-phonon scattering, with one isotope of each element and in grains, but is held at 0.34 W/(m K).", "By the fitted force constants, the lowest optical mode at Γ is 74 cm⁻¹, moving the atoms mostly along a, with 82% of its kinetic energy on Hf and 11% on O; and the lowest mode of the waves that double the cell, at the zone-boundary point q = (1, 0, 0) ≡ (0, 1, 0), is 32 cm⁻¹, moving the atoms mostly along a, with 45% of its kinetic energy on Hf, 39% on Y and 15% on O. Under 40 cm⁻¹ the fit can be off by tens of cm⁻¹, and can hide a weak instability.", "A separate calculation of its harmonic spectrum, by frozen waves, found no imaginary mode at its own wavevectors.", "The remaining notes are on the crystal's structure and ground state.", "Another structure of this formula, one from the Materials Project in space group Pnma, lies 18 meV per atom below the crystal."]}, "run_times": {"this_property": ["Drawing of randomly displaced supercells: 2 s on 4 vCPUs (AMD EPYC).", "r²SCAN single point, 52 runs: from 8 s (80 atoms, 3 k-points) to 40 s (64 atoms, 2×2×2 k-mesh) on 16 vCPUs, summing to 13 min.", "r²SCAN single point, 38 runs: from 12 s (48 atoms, 4 k-points) to 48 s (64 atoms, 4 k-points) on 4 vCPUs (AMD EPYC), summing to 17 min.", "r²SCAN DFPT permittivity and Born charges with their ground state (16 atoms, 48 k-points, further k-points of its own for the field's response): 16 s on 16 vCPUs (AMD EPYC).", "phono3py and FourPhonon, phonon Boltzmann transport with three-phonon scattering and randomly sampled four-phonon processes, after a fit of force constants to given forces (16 atoms, 550 three-phonon q-points): 4.2 min on 16 vCPUs (Intel Xeon).", "Together these used 5.7 vCPU-hours."]}}